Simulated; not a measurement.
{"formula": "CuAuSe3S", "space_group": "P2_1/m", "property": "Mössbauer parameters", "of": {"nucleus": "197Au"}, "method": {"name": "r²SCAN", "program": "dft", "known_error": "Those of linear gold(I) were 11 to 38% too small, and those of square-planar gold(III) up to 1.9 mm/s off, most of all where the measured one is near zero."}, "notes": ["Spin–orbit coupling is left out, which can move the gradients at and beside Au. In our tests it moved some heavy elements' by next to nothing, and Bi's in Bi₂Se₃ by over half.", "The remaining notes are on the crystal's structure and ground state.", "r²SCAN puts Cu's and Ag's filled d levels too high, so such a compound's gap is typically 0.6 to 1.1 eV too narrow, and can close."], "values": {"sites": {"Au": {"isomer_shift_mm_per_s": null, "quadrupole_splitting_mm_per_s": 2.4, "Vzz_1e21_V_per_m2": 22.6, "asymmetry": 0.1, "Vzz_axis": "at 88° to its shortest bond (to Se)"}}}, "structure": {"cell": {"a": 4.494, "b": 7.297, "c": 8.041, "beta": 94.96}, "sites": [["Cu", "2e", 0.4657, 0.25, 0.3482], ["Au", "2a", 0, 0, 0], ["Se", "2e", 0.6512, 0.25, 0.0718], ["Se", "4f", 0.1083, 0.5054, 0.3091], ["S", "2e", 0.5886, 0.25, 0.6279]], "relaxed_in": "r²SCAN", "starting_structure": "a calculated one from the Open Quantum Materials Database"}, "ground_state": {"method": "r²SCAN", "program": "dft", "energy_above_hull_meV_per_atom": 39, "magnetic_order": "none"}, "notes_on_the_results": {"notes": ["The parameters are for atoms at rest. Velocities are for the γ ray of 77.3 keV. The splitting has the sign of eQVzz, for the ground level's tabulated quadrupole moment Q of +547 mb (Stone, IAEA, INDC(NDS)-0833, 2021).", "At Au the isomer shift comes out as +1.85 mm/s.", "By Löwdin's projections in the DFT code, Au's d orbitals hold 9.48 electrons, and dxy + dx²−y² − (dxz + dyz)/2 − dz² is −0.35, with z along the axis of Vzz. These counts move charge from anions to cations, so they compare only between sites with like neighbours, and to about 0.03 electron. A positive imbalance makes Vzz more positive, but uneven p orbitals, which aren't counted, often outweigh it.", "The isomer shift is against a source in Pt, from the density at the nucleus by a straight line that is fitted to the measured shifts of 12 sites. It misses those by nearly a fifth of their range, so the shift isn't given as a value."]}, "run_times": {"this_property": ["r²SCAN single point with electric field gradients (12 atoms, 160 k-points): 42 s on 4 vCPUs (Intel Xeon).", "r²SCAN single point (12 atoms, 160 k-points): 46 s on 4 vCPUs (AMD EPYC).", "Together these used 5.9 vCPU-minutes."]}}